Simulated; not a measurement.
{"property": "adsorption energy", "adsorbate": "Sn(NMe2)4", "adsorbate_name": "tetrakis(dimethylamido)tin", "adsorbate_formula": "C8H24N4Sn", "surface": "bare monoclinic HfO₂(-111)", "series": ["Adsorption of the compounds M(NMe2)4 on bare monoclinic HfO₂(-111), changing the central atom M", "Adsorption of Sn(NMe2)4 on bare oxides, changing the oxide", "Adsorption of Sn(NMe2)4 on monoclinic HfO₂(-111), changing how the surface is ended"], "definition": "The energy of the slab with one adsorbate, less those of the relaxed clean slab and the free adsorbate, so that a negative one means binding. It has no zero-point, thermal or spin–orbit term.", "method": "Plane-wave PAW DFT, with a dipole correction and Gaussian smearing of 0.01 eV, extrapolated to none. r²SCAN+rVV10 relaxed the slabs at a cutoff of 570 eV with the Γ point. rev-vdW-DF2, RPBE-D3, HSE06-D3 and ωB97M-V are self-consistent single points on those structures, at 510 eV (570 for ωB97M-V). D3 is the dftd3 library's, with zero damping for RPBE and Becke–Johnson damping for HSE06. The free adsorbate is in a box, at Γ, relaxed from a conformer that the learned potential OrbMol chose. The DFT code's cutoffs are the middle of a smooth edge, and its single points have its search for lower electronic states. The slab's runs have no spin, and that with the adsorbate was tested for a magnetic state.", "slab": "The slab was cut from the bulk crystal, with 3 trilayers, of which the lowest is held. Its back is bare and relaxed. Its cell has 72 O and 36 Hf, and one adsorbate on one side, which is 0.76 per nm².", "search": "The learned potential PET-MAD with D3 and another learned potential proposed poses from 240 starts and 48 further moves. DFT took a few steps in 10 trials, and went on to relax 3. The search was for the whole molecule, and didn't look for its reactions, whose products may lie much lower. Starts were put in contact, so a barrier may lie between the gas and a structure here.", "known_errors": "Against 25 measured energies of small molecules on bare MgO, TiO₂ and ZnO, r²SCAN+rVV10 passed our check. It missed them by 0.12 eV on average (20% of their mean), always binding too strongly, and changes between like cases by 0.08 eV (23%). The other methods' errors in the energies were 9% in rev-vdW-DF2, 17% in RPBE-D3, 24% in HSE06-D3 and 19% in ωB97M-V. None of those adsorbates had Sn, so this case counts as unchecked. In 76 adsorptions of molecules on silicon and, less often, its oxide and nitride, mostly weak ones, the mean differences from our values corrected to CCSD(T) were 8% (0.05 eV) for r²SCAN+rVV10, 10% for rev-vdW-DF2, 12% for ωB97M-V, 15% for RPBE-D3 and 17% for HSE06-D3. In 70 random cases, two searches that were at least as thorough as this one differed by over 0.05 eV in five (by up to 1.2 eV, or about 50%), and in a sixth only one of them found a minimum with the molecule whole. So a lower structure is missed in a few per cent or more. In 25 cases, 1.3 to 2 times the area moved the energy by 0.02 eV on average (1%), and 0.19 at most. In 27 cases on nine crystalline faces, a slab half as thick again moved it by 0.01 eV on average (1%) and 0.08 at most, but on rutile TiO₂(110) the thickness moved it by up to 0.3 eV (12%).", "adsorption_energy_eV": {"r²SCAN+rVV10": -3.48, "rev-vdW-DF2": -2.78, "RPBE-D3": -2.68, "HSE06-D3": -3.51, "ωB97M-V": -3.61}, "agreement": "The 5 functionals agree on the sign. They span 0.93 eV, or 27% of r²SCAN+rVV10's value.", "log10_of_the_desorption_rate_per_s": {"about": "Only an estimate, which takes the binding energy for the barrier. Its prefactor of 1e16 per second is assumed, and could be off by two or three powers of ten. Each 0.1 eV of error in the energy is about another, and r²SCAN+rVV10 mostly binds too strongly, so the true rate is probably higher, and may lie outside the range. A reaction may come first.", "150 °C": {"r²SCAN+rVV10": -25, "range_over_the_functionals": [-27, -16]}, "300 °C": {"r²SCAN+rVV10": -15, "range_over_the_functionals": [-16, -8]}}, "in_r²SCAN+rVV10": {"geometry": {"about": "A bond here is a distance within 0.4 Å of the sum of two covalent radii, or 0.3 Å with H.", "binding": "2 of its N are each bonded to 1 Hf of the surface; its Sn is bonded to 2 O of the surface.", "bonds_to_the_surface": {"adsorbate N (which had bonds to 2 C and 1 Sn) to surface Hf (which had bonds to 6 O)": {"ang": [2.28, 2.34], "bond_index_ICOBI": [0.45, 0.42]}, "adsorbate Sn (which had bonds to 4 N) to surface O (which had bonds to 2 Hf)": {"ang": [2.24], "bond_index_ICOBI": [0.37]}, "adsorbate Sn (which had bonds to 4 N) to surface O (which had bonds to 3 Hf)": {"ang": [2.41], "bond_index_ICOBI": [0.23]}}, "height_of_its_lowest_N_over_the_outermost_O_ang": 1.07, "its_most_changed_bonds_free_and_adsorbed_ang": {"Sn–N": [[2.033, 2.208], [2.033, 2.164], [2.033, 2.069], [2.033, 2.051]], "C–N": [[1.451, 1.482], [1.451, 1.467], [1.451, 1.436], [1.451, 1.466]], "C–H": [[1.102, 1.112], [1.102, 1.092], [1.091, 1.083], [1.102, 1.109]]}, "largest_move_in_the_slab_but_for_H_ang": {"O": 0.33}, "shortest_distance_to_its_periodic_images_ang": 4.32}, "parts_of_the_energy_eV": {"straining_the_slab": 1.13, "straining_the_adsorbate": 1.69, "between_its_periodic_images_without_the_slab": -0.01, "joining_the_two_in_those_shapes": -6.29}, "rVV10's_term_within_the_whole_eV": -1.15, "bader_charges_e": {"net_on_the_adsorbate's_atoms": 0.05, "at_its_closest_bonds_before_and_after": {"adsorbate N (which had bonds to 2 C and 1 Sn)": [-1.23, -1.24], "surface Hf (which had bonds to 6 O)": [2.69, 2.7], "surface O (which had bonds to 2 Hf)": [-1.25, -1.32], "adsorbate Sn (which had bonds to 4 N)": [2.14, 2.3]}}, "dipole_of_the_free_adsorbate_debye": 0.0, "shift_of_the_vacuum_level_on_adsorption_eV": -0.4, "other_relaxed_structures": [{"binding": "3 of its N are each bonded to 1 Hf of the surface; its Sn is bonded to 1 O of the surface.", "closest_bonds": ["adsorbate N (which had bonds to 2 C and 1 Sn) to surface Hf (which had bonds to 6 O), 2.36 Å", "adsorbate N (which had bonds to 2 C and 1 Sn) to surface Hf (which had bonds to 6 O), 2.36 Å"], "energy_from_the_same_zero_eV": -3.36}, {"binding": "2 of its N are each bonded to 1 Hf of the surface.", "closest_bonds": ["adsorbate N (which had bonds to 2 C and 1 Sn) to surface Hf (which had bonds to 6 O), 2.41 Å", "adsorbate N (which had bonds to 2 C and 1 Sn) to surface Hf (which had bonds to 6 O), 2.41 Å"], "energy_from_the_same_zero_eV": -2.81}], "structure": {"about": "In Å, from the slab's nearest atom, with z along the outward normal.", "cell_ang": [[11.87, 0.0, 0.0], [-4.945, 11.033, 0.0], [0.0, 0.0, 33.0]], "adsorbate": ["Sn -1.39 -0.72 1.60", "C 1.37 -0.20 2.86", "N 0.01 -0.62 3.10", "C -0.09 -1.44 4.28", "H 2.07 -1.06 2.83", "H 1.73 0.47 3.66", "H 1.47 0.32 1.91", "H -1.10 -1.83 4.41", "H 0.16 -0.86 5.19", "H 0.61 -2.30 4.26", "C -4.30 -1.67 2.03", "N -3.10 -1.19 2.66", "C -3.38 -0.62 3.96", "H -4.10 -2.20 1.10", "H -5.03 -0.86 1.79", "H -4.84 -2.37 2.67", "H -3.62 -1.40 4.70", "H -2.51 -0.07 4.34", "H -4.23 0.08 3.94", "C -1.76 -3.78 1.93", "N -1.08 -2.82 1.02", "C 0.35 -3.09 1.18", "H -1.46 -3.61 2.97", "H -2.83 -3.71 1.85", "H -1.45 -4.80 1.65", "H 0.64 -3.11 2.24", "H 0.97 -2.33 0.71", "H 0.59 -4.11 0.82", "C -0.92 2.27 2.01", "N -1.86 1.38 1.32", "C -3.22 1.72 1.74", "H 0.11 2.05 1.70", "H -0.99 2.16 3.10", "H -1.14 3.31 1.75", "H -3.95 1.06 1.27", "H -3.45 2.75 1.46", "H -3.34 1.63 2.82"], "nearest_atoms_of_the_slab": ["O 0.00 0.00 0.00", "Hf -1.47 1.25 -0.93", "O -2.55 3.12 -0.65", "Hf -1.99 -2.85 -1.15", "O -2.62 -0.74 -0.47", "Hf 1.12 -4.02 -1.57", "O -0.04 -2.24 -1.53", "O -0.79 -4.61 -1.17", "O -3.23 -4.42 -0.53", "O -6.15 -3.44 -0.08", "O -0.10 2.79 -0.95", "O -5.48 3.95 -0.09", "O 3.01 -4.43 -0.66", "Hf 1.17 -0.60 -1.56", "O 3.02 -0.67 -0.52", "O -5.61 1.44 -1.21", "O -4.02 -2.34 -1.95", "Hf -2.08 -6.25 -1.00", "O -6.40 -0.87 -0.99", "Hf -4.48 -0.35 -1.46", "Hf -4.44 3.12 -1.54", "O 2.37 -2.44 -2.23", "Hf -1.34 4.62 -1.28", "Hf -5.06 -4.25 -1.51", "O -3.25 1.20 -2.17", "O 1.54 -5.99 -2.07", "Hf 4.21 -2.56 -0.98", "Hf 1.79 3.32 -1.53"]}}, "orbital_levels_from_the_vacuum_eV": {"about": "A thin slab's edges differ from a thick crystal's, and may be those of either face. An empty level within 1.2 eV of the vacuum is left out.", "r²SCAN+rVV10": {"clean_slab_over_the_whole_zone": {"highest_filled": -6.84, "lowest_empty": -2.36}, "free_adsorbate": {"highest_filled": -4.72}, "clean_slab_on_the_mesh": {"highest_filled": -6.86, "lowest_empty": -2.3}, "with_the_adsorbate_on_the_mesh": {"highest_filled": -4.58, "lowest_empty": -1.95, "shares_of_those_on_the_adsorbate": [0.99, 0.02]}}, "HSE06": {"clean_slab_over_the_whole_zone": {"highest_filled": -7.52, "lowest_empty": -1.91}, "free_adsorbate": {"highest_filled": -5.41}, "with_the_adsorbate_on_the_mesh": {"highest_filled": -5.23, "lowest_empty": -1.54, "shares_of_those_on_the_adsorbate": [0.99, 0.05]}}}, "runs_below": "They are those on the slab with its adsorbate, and any that ran out of memory. The references' had like inputs, and are left out with their warnings. The first steps were stopped after six on purpose, which the DFT code can call a failure.", "run_times": ["run in the DFT code that needed more memory, 4 runs: 44 to 486 s each on 8 vCPUs (AMD EPYC).", "relaxations with a learned potential, and not DFT (145 atoms): 32 s on one shared H100.", "search for poses with the learned potential PET-MAD-S 1.6.0 and D3 (145 atoms): 2,014 s on 16 vCPUs (AMD EPYC).", "r²SCAN+rVV10 first steps from several poses in the DFT code, 3 runs (145 atoms): 375 to 1,099 s each on 8 vCPUs (AMD EPYC).", "r²SCAN+rVV10 relaxation, 2 runs (145 atoms): 73 to 679 s each on 8 vCPUs (AMD EPYC).", "r²SCAN+rVV10 single point, 3 runs (145 atoms): 194 to 405 s each on 16 vCPUs (AMD EPYC).", "rev-vdW-DF2 and RPBE single points (145 atoms): 114 s on 8 vCPUs (AMD EPYC).", "HSE06 single point (145 atoms): 26 s on one H200.", "ωB97M-V single point (145 atoms): 39 s on one H200."]}